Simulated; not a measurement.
{"formula": "Nb2N", "space_group": "Pnnm", "property": "band gap", "method": {"name": "HSE06, without phonons or spin–orbit coupling", "program": "dft", "known_error": "In our tests HSE06 closed several narrow gaps, of up to 0.3 eV, and an optical one of 0.75 eV. A zero can also be false where the real crystal has a lower symmetry."}, "notes": ["The calculation keeps the crystal's symmetry, so it could miss a gap that needs orbitals or charges to order, or atoms to pair."], "structure": {"cell": {"a": 4.916, "b": 5.42, "c": 3.031}, "sites": [["Nb", "4g", 0.2413, 0.3382, 0], ["N", "2a", 0, 0, 0]], "relaxed_in": "r²SCAN", "starting_structure": "a calculated one from the Open Quantum Materials Database"}, "values": {"band_gap_eV": 0.0}, "measured": ["Measured on Nb2N (phase not stated): band gap 0 eV (a metal, no gap)."], "ground_state": {"method": "r²SCAN", "program": "dft", "energy_above_hull_meV_per_atom": 37, "band_gap_eV": 0.0, "magnetic_order": "none"}, "notes_on_the_results": {"notes": ["The remaining notes are on the crystal's structure and ground state.", "The crystal lies 37 meV per atom above another structure of this formula, one from the Materials Project in space group P-31m."]}, "run_times": {"this_property": ["HSE06 single point with band energies (6 atoms, 250 k-points, bands at 12 k-points): 1.7 min on 16 vCPUs (AMD EPYC).", "HSE06 single point (6 atoms, 250 k-points): 21 s on 16 vCPUs (AMD EPYC).", "Together these used 33 vCPU-minutes."]}}